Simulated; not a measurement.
{"formula": "Sc6Pd2Zn", "space_group": "Immm", "property": "magnetic ground state among collinear orders", "method": {"name": "r²SCAN", "program": "dft", "known_error": "On metals with no moment on V to Ni or in an f shell in our tests, it told rightly whether a magnet has a net moment or is an antiferromagnet in 4 of 7, gave moments to 7 of 18 that have no magnetic order, and made weak magnets' moments several times too large. Its competing phases and elements may have used any of our builds. Put on one zero, their energies agreed within 0.13 meV per atom in nine of ten, but about one magnetic run in fifty ended in another state."}, "structure": {"cell": {"a": 8.9, "b": 8.924, "c": 9.47}, "sites": [["Sc", "8l", 0, 0.2127, 0.1703], ["Sc", "8m", 0.3059, 0, 0.241], ["Sc", "8n", 0.3195, 0.2799, 0], ["Pd", "4e", 0.158, 0, 0], ["Pd", "4i", 0, 0, 0.36], ["Zn", "2b", 0, 0.5, 0.5], ["Zn", "2d", 0.5, 0, 0.5]], "relaxed_in": "r²SCAN", "starting_structure": "a calculated one from the Alexandria database"}, "values": {"magnetic_order": "none", "kind_of_order_is_decided_in_this_method": true, "net_moment_μB_per_formula_unit": 0.0}, "ground_state": {"method": "r²SCAN", "program": "dft", "energy_above_hull_meV_per_atom": 54}, "notes_on_the_results": {"notes": ["No lower state came from starting with parallel or opposed spins."]}}